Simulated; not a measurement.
{"formula": "MgMoTeO6", "space_group": "P2_12_12", "property": "point defect", "of": {"defect": "Mo vacancy"}, "method": {"name": "r²SCAN+rVV10 supercell at one k-point, searched from several starting structures in PBEsol, corrected for its size, and set against HSE06's band edges", "program": "VASP 6.6.1, with our DFT code for the band edges and the permittivity, and pydefect 0.10.1 for the correction", "known_error": "This sort of defect wasn't checked systematically, but donors' levels deeper than 0.1 eV were 0.4 eV from measured ones on average, and anion vacancies' 0.6 eV; formation energies were 0.5 eV off for Schottky and Frenkel pairs, nearly all in halides, and a like calculation of neutral oxygen vacancies was 0.8 eV off."}, "notes": ["Charges from +2 to −6 were calculated, in a supercell of 72 atoms whose images lie 10.3 Å apart. There, at one mean-value k-point, away from Γ, VASP relaxed 66 defect structures with PBEsol, and then, with r²SCAN+rVV10, the best at each charge that the defect held. A relaxation stops, often at its first step in the second functional, once it is predicted to gain under 4 meV more in the first or 8 meV in the second, and that gain is counted. One that runs out of steps may have up to 50 meV left. The size correction (after Kumagai and Oba) uses a static permittivity of 6 to 21 by axis.", "The remaining notes are on the crystal's structure and ground state.", "In a wide-gap oxide of Ti, V, Nb, Ta, Mo or W, the gap in r²SCAN+rVV10 is typically 0 to 15% below the measured edge of absorption, by our tests."], "values": {"host_band_gap_eV": 4.19, "stable_charges": [2, 1, 0, -2, -6], "transition_levels": [{"charges": "+2/+1", "above_valence_band_eV": 1.08, "below_conduction_band_eV": 3.11}, {"charges": "+1/0", "above_valence_band_eV": 1.23, "below_conduction_band_eV": 2.96}, {"charges": "0/-2", "above_valence_band_eV": 1.7, "below_conduction_band_eV": 2.49}, {"charges": "-2/-6", "above_valence_band_eV": 2.66, "below_conduction_band_eV": 1.53}], "formation_energy_with_fermi_level_at_valence_band_top_eV": {"+2": 3.27, "+1": 4.35, "0": 5.58, "-1": 7.39, "-2": 8.98, "-3": 12.48, "-6": 19.62}, "formation_energy_with_fermi_level_in_mid_gap_eV": 4.79, "growth_for_these_energies": {"favours_the_defect": "most", "chemical_potentials_from_elements_at_0_K_eV": {"Mo": -5.2}, "in_equilibrium_with": ["the phases into which the crystal would decompose, in its place", "O₂ gas at 1000 K and 1 bar", "solid MgTe₆O₁₃", "solid TeO₂ from the Materials Project", "solid MgMoO₄ (structure by analogy)"]}, "opposite_growth": {"chemical_potentials_from_elements_at_0_K_eV": {"Mo": -3.38}, "in_equilibrium_with": ["the phases into which the crystal would decompose, in its place", "elemental Te", "solid MoTe₂O₇ from the Materials Project", "solid TeO₂ from the Materials Project"], "adds_to_formation_energy_eV": 1.82}, "unpaired_electrons": {"+2": 2, "+1": 1, "0": 0, "-2": 2, "-6": 0}}, "structure": {"cell": {"a": 5.02, "b": 5.255, "c": 8.816}, "sites": [["Mg", "2a", 0, 0, 0.0317], ["Mo", "2b", 0, 0.5, 0.6889], ["Te", "2b", 0, 0.5, 0.2465], ["O", "4c", 0.1492, 0.2831, 0.5721], ["O", "4c", 0.2233, 0.671, 0.1065], ["O", "4c", 0.2346, 0.1733, 0.2068]], "relaxed_in": "r²SCAN+rVV10", "starting_structure": "a measured one from the Crystallography Open Database"}, "ground_state": {"method": "r²SCAN+rVV10", "program": "our DFT code", "energy_above_hull_meV_per_atom": 11, "magnetic_order": "none"}, "notes_on_the_results": {"notes": ["Aligned by the mean electrostatic potential, HSE06's valence-band top lies 0.55 eV below r²SCAN+rVV10's, and its conduction-band bottom 0.33 eV above r²SCAN+rVV10's, whose gap is 3.31 eV with the supercell's settings. These values leave out spin–orbit coupling, which narrows the ground state's gap by 0.03 eV. Unless it is said below, a deep level stays put while those edges move, so its depth changes by that edge's shift.", "The level (0/−2) takes more than one electron at once (negative U), and there the charge −1 lies 0.11 eV higher. The level (−2/−6) takes more than one electron at once (negative U), and there the charge −3 lies 0.84 eV higher, −4 lies 1.00 eV higher and −5 lies 0.35 eV higher with its hole self-trapped (and its self-interaction taken out).", "At a charge of −6, one O atom nearby moves 1.0 Å away from the site, and then has 1 Mo at 1.73 Å, while one other O atom moves 1.0 Å away from the site. At a charge of −2, with two unpaired electrons and 97% of the atoms' spin on two O, one O atom nearby moves 1.2 Å towards the site, and then has 1 O at 1.23 Å. At a charge of 0, one O atom nearby moves 1.5 Å, into the empty site, and then has 2 O at 1.39 to 1.49 Å, while one other O atom moves 1.4 Å towards the site, and 4 atoms have between them formed 3 O–O bonds of 1.39 to 1.49 Å. At a charge of +1, with one unpaired electron and 96% of the atoms' spin on four O, one O atom nearby moves 1.6 Å, into the empty site, and then has 2 O at 1.31 to 1.58 Å, while one other O atom moves 1.6 Å, and 4 atoms have between them formed 3 O–O bonds of 1.31 to 1.58 Å. At a charge of +2, with two unpaired electrons and 92% of the atoms' spin on four O, one O atom nearby moves 1.5 Å, and then has 1 O at 1.23 Å, while one other O atom moves 1.5 Å, and 4 atoms have between them formed 2 O–O bonds of 1.24 Å.", "These energies put the crystal 11 meV per atom above its competing phases of other formulas, which is within the functional's error, so it is taken as level with them, which narrows the chemical potentials' range or fixes them.", "The following capture's numbers are only for information, and aren't settled, since one of its two states is never stable. At a charge of −5 the defect can capture an electron from the conduction-band bottom, which frees 1.88 eV. The atoms then move, by 2.6 amu^½ Å in mass-weighted distance, and give 1.07 eV to phonons, so the emission peaks at 0.82 eV. Of that relaxation, 0.33 eV is the correction for the cell's size, mostly for the ions' polarisation beyond it. The motion and its forces are only those within the cell. By the forces that set off that motion, the phonons' mean energy is 60 meV, and so the Huang–Rhys factor is 18. That makes the band 0.60 eV wide at half its height in the cold, and 0.66 eV at 300 K. The two states' parabolas cross 0.16 eV up, which is the classical barrier to capture without light. Any error in HSE06's gap passes into these energies. This capture is at the level (−5/−6), 2.31 eV above the valence-band top and 1.88 eV below the conduction-band bottom. That isn't among the levels above, since the state at a charge of −5 misses being stable by 0.35 eV where it comes nearest. In that state the hole traps itself. 75% of its orbital is on one O, with 8% on another O nearby. The first O's bond to Te, of 1.84 Å, lengthens by 0.13 Å, and its bond to Mg, of 2.04 Å, lengthens by 0.12 Å. Another bond of 2.47 Å, between one O and one Te, shortens by 0.27 Å.", "At a charge of +2 and −4 at least one starting structure didn't settle, or rearranged the whole cell, and is left out. At a charge of −4 or above, the vacancy's holes can bond the anions around it in many ways. So further starting structures brought those anions together, or moved one towards the empty site. The most promising new structures, if any, were also relaxed in r²SCAN+rVV10, and count where it finds them clearly lower. A still lower one isn't ruled out. At a charge of −6 the correction for the cell's size is 4.2 eV. It takes the charge as a point, and hasn't been tested here at so high a charge, so what rests on that state is less sure than usual.", "With the Fermi level at the valence-band top, the formation energy is 15.30 eV at a charge of −4 and 17.31 eV at −5. By these runs those charges are never stable.", "O₂ is taken as no richer than at 1000 K and 1 bar, and all else is at 0 K. With the Fermi level less than 0.92 eV below the conduction-band bottom its energy is below zero, so it would form until it had pushed the Fermi level back.", "The size correction reaches 4.2 eV, so the energy at a charge of −6 is less sure. The charge +1 is stable by only 0.07 eV, which is within this method's error, so it may not be stable at all. Each charge's spin was chosen at a k-point that splits degenerate levels, and in PBEsol unless another came close there, so a higher one may be the true one. Only the nearest neighbours are listed, so longer bonds may be left out. In such a compound of Mo, HSE06's gap may be too wide as well as too narrow, and the levels' depths err with it. The edges' error also passes into the formation energies of charged states, and of those with a shallow or localised carrier."]}, "run_times": {"this_property": ["Our DFT code, r²SCAN single point, 2 runs (18 atoms): 19 s (48 k-points) and 27 s (150 k-points) on 4 vCPUs (AMD EPYC).", "Our DFT code, r²SCAN single point with band energies (18 atoms, 48 k-points, bands at 72 k-points): 12 s on 16 vCPUs (AMD EPYC).", "Our DFT code, r²SCAN single point with band energies, 3 runs (18 atoms): from 19 s (48 k-points, bands at 27 k-points) to 22 s (72 k-points, bands at 4 k-points) on 4 vCPUs (AMD EPYC), summing to 63 s.", "Our DFT code, HSE06 single point with band energies (18 atoms, 24 k-points, bands at 6 k-points): 81 s on 16 vCPUs (AMD EPYC).", "Our DFT code, r²SCAN DFPT Γ-point phonons, permittivity and Born charges with their ground state (18 atoms, 48 k-points, further k-points of its own for the field's response): 58 s on 16 vCPUs (AMD EPYC).", "pydefect, finite-size charge corrections, 75 runs: 2 to 4 s each on 4 vCPUs, summing to 3.5 min.", "Its runs, timed or not, include those on the perfect crystal, and any on an element, but not those behind its hull of competing phases."]}}